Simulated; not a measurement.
{"formula": "Tl3AlS3", "space_group": "P2_1/c", "property": "Bader charges", "method": {"name": "r²SCAN+rVV10, with Bader's analysis of the density", "program": "our DFT code", "known_error": "In our tests on over 100 crystals, our DFT code's and VASP's mean charges of an element differed by 0.01 e in the median, and by about 0.3 e at most, in perchlorates, where our DFT code's match a calculation with all the electrons."}, "notes": ["Sites are numbered by element in the order of the structure's list, and are given only where an element's atoms differ by 0.05 e or more.", "A Bader charge is not an oxidation state: in a salt it's usually smaller, and in an alloy it also counts how the atoms share the space.", "Our own script averages the atoms' charges, and gives any maximum of the density on a bond between two like atoms of a non-metal or metalloid to those atoms.", "The values leave out spin–orbit coupling.", "The remaining notes are on the crystal's structure and ground state.", "The gap in r²SCAN+rVV10 is typically 20 to 30% too narrow, by our tests.", "With spin–orbit coupling a gap in r²SCAN+rVV10 is usually too narrow, so it needn't be nearer the real one than the gap without."], "values": {"mean_charges_e": {"Tl": 0.58, "Al": 2.33, "S": -1.36}, "charges_of_unlike_sites_e": {"Tl1": 0.61, "Tl2": 0.55, "Tl3": 0.58, "S1": -1.49, "S2": -1.31, "S3": -1.27}, "mean_basin_volumes_Å3": {"Tl": 29.7, "Al": 5.1, "S": 30.7}}, "structure": {"cell": {"a": 7.471, "b": 12.855, "c": 9.724, "beta": 126.97}, "sites": [["Tl", "4e", 0.0748, 0.1688, 0.4232], ["Tl", "4e", 0.3926, 0.5916, 0.129], ["Tl", "4e", 0.4272, 0.6476, 0.5227], ["Al", "4e", 0.0771, 0.5514, 0.6642], ["S", "4e", 0.0991, 0.1186, 0.1046], ["S", "4e", 0.1148, 0.0586, 0.7299], ["S", "4e", 0.4249, 0.6186, 0.8333]], "relaxed_in": "r²SCAN+rVV10", "starting_structure": "a calculated one from the Alexandria database"}, "ground_state": {"method": "r²SCAN+rVV10", "program": "our DFT code", "energy_above_hull_meV_per_atom": 22, "magnetic_order": "none"}, "run_times": {"this_property": ["Our DFT code, r²SCAN+rVV10 single point with Bader charges (28 atoms, 60 k-points): 46 s on 16 vCPUs (Intel Xeon)."]}}